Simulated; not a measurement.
{"formula": "RbGd3F10", "space_group": "P6_3mc", "property": "relaxed structure and formation energy", "method": {"name": "r²SCAN", "program": "dft", "known_error": "On oxides and halides in our tests, it missed measured formation enthalpies by 0.07 eV per atom and volumes by 1% on average. Its competing phases and elements may have used any of our builds. Put on one zero, their energies agreed within 0.13 meV per atom in nine of ten, but about one magnetic run in fifty ended in another state."}, "notes": ["A learned potential took the relaxation's first steps, and DFT finished it. No distortion of lower symmetry was looked for, except any that an order of spins or orbitals brings, so the crystal may be unstable against one.", "The hull is built from a list of measured and predicted phases of these elements, in the same method. Most of those were relaxed by a learned potential and then loosely by DFT, which in a few left the potential's cell as it was.", "A label such as Rb1 counts that element's sites, in the structure's order.", "The formation energy is relative to bcc Rb, ferromagnetic hcp Gd and F₂ molecules.", "The gap of a halide in r²SCAN is typically 25 to 35% too narrow, by our tests.", "r²SCAN can choose the wrong magnetic order, or give one to a crystal that really has none."], "caution": "Some of these results are doubtful; see the notes after them.", "values": {"formation_energy_eV_per_atom": -4.226, "energy_above_hull_meV_per_atom": 0, "cohesive_energy_eV_per_atom": 5.77, "band_gap_eV": 6.39, "gap_is_direct": true, "least_direct_gap_eV": 6.39, "density_g_per_cm3": 6.06, "volume_Å3_per_atom": 14.63, "magnetic_order": "antiferromagnetic", "kind_of_order_is_decided_in_this_method": false, "net_moment_μB_per_formula_unit": 0.0, "dimensions_of_bonding": 3, "is_polar": true, "nearest_neighbours_Å": {"Gd–F": 2.24, "Rb–F": 2.83}, "neighbours": {"Rb1": "15 F (3 at 2.83, 9 at 3.26 and 3 at 3.31 Å)", "Rb2": "16 F (1 at 2.84, 3 at 2.85 and 12 at 3.26 Å)", "Gd1 and Gd2": "8 F at 2.24 to 2.40 Å [GdF₈ square antiprism]", "F1, F4 and F6": "3 Gd at 2.39 to 2.40 Å and 1 Rb at 2.83 to 2.85 Å", "F2": "3 Gd at 2.39 Å", "F3, F5 and F7": "2 Gd at 2.24 to 2.25 Å (145 to 151° apart) and 2 Rb at 3.26 to 3.31 Å"}, "shortest_distances_of_other_pairs_Å": {"Gd–Gd": 3.98}, "lowest_mixture_of_other_formulas": [{"formula": "GdF3", "space_group": "Pnma", "share_of_atoms": 0.571, "formation_energy_eV_per_atom": -4.412, "structure_is_by_analogy": true}, {"formula": "RbGdF4", "space_group": "Pnma", "share_of_atoms": 0.429, "formation_energy_eV_per_atom": -3.948, "structure_is_by_analogy": true}], "energy_above_that_mixture_meV_per_atom": -13}, "measured": ["Measured at an unlisted temperature: a = 8.354 Å and c = 13.649 Å (McMillen et al., Acta Crystallographica B, 2015; COD 2107299). The relaxed volume is 0.7% smaller. In the measured cell, the relaxed fractional coordinates put every atom within 0.11 Å of its measured place.", "Measured: volume 14.73 Å³/atom (293 K, diffraction)."], "structure": {"cell": {"a": 8.334, "c": 13.619}, "sites": [["Rb", "2a", 0, 0, 0], ["Rb", "2b", "1/3", "2/3", 0.2528], ["Gd", "6c", 0.1741, 0.8259, 0.7466], ["Gd", "6c", 0.4939, 0.5061, 0.507], ["F", "2b", "1/3", "2/3", 0.4617], ["F", "2b", "1/3", "2/3", 0.7956], ["F", "6c", 0.1103, 0.8897, 0.2133], ["F", "6c", 0.1842, 0.8158, 0.5709], ["F", "6c", 0.222, 0.778, 0.0442], ["F", "6c", 0.4807, 0.5193, 0.682], ["F", "12d", 0.0028, 0.3373, 0.8767]], "relaxed_in": "r²SCAN", "before_relaxation": {"source": "a measured one from the Crystallography Open Database", "space_group": "P6_3mc", "cell": {"a": 8.354, "c": 13.649}, "sites": [["Rb", "2a", 0, 0, 0], ["Rb", "2b", "1/3", "2/3", 0.2495], ["Gd", "6c", 0.1739, 0.8261, 0.7438], ["Gd", "6c", 0.4942, 0.5058, 0.5035], ["F", "2b", "1/3", "2/3", 0.4531], ["F", "2b", "1/3", "2/3", 0.7849], ["F", "6c", 0.109, 0.891, 0.2104], ["F", "6c", 0.1836, 0.8164, 0.5665], ["F", "6c", 0.2209, 0.7791, 0.0408], ["F", "6c", 0.4794, 0.5206, 0.6763], ["F", "12d", 0.0018, 0.3357, 0.879]]}}, "notes_on_the_results": {"notes": ["The lowest orders that were compared lie within 1 meV per magnetic atom of each other, so in this method the crystal would order only below about 10 K, if at all, unless other pairs of spins couple more strongly.", "Through its 8 F, each Gd shares edges with 4 Gd, and corners with 4 Gd. That count leaves out Rb.", "Another structure of this formula, one from the Materials Project in space group Fm-3m, lies 1 meV per atom below the crystal, which counts as a tie, and has nearly the same volume.", "The relaxed crystal is itself among the listed phases, and the Materials Project or the COD lists a sample in its space group.", "The magnetic order is undecided, since the lowest states are too close to rank with confidence.", "The band gap is direct, at Γ. The conduction bands are as low at L, to within 0.01 eV."]}, "run_times": {"relaxation_and_ground_state": ["The learned potential PET-OMat, first guess at the structure, which DFT may not use (56 atoms): 13 s on 4 vCPUs (AMD EPYC).", "r²SCAN single point, 52 runs (spin-polarised): from 19 s (56 atoms, 18 k-points, light settings) to 1.8 min (56 atoms, 75 k-points) on 16 vCPUs (AMD EPYC), summing to 32 min.", "r²SCAN relaxation (56 atoms, 18 k-points, spin-polarised, 5 steps): 59 s on 16 vCPUs (AMD EPYC).", "r²SCAN single point with band energies, 2 runs (56 atoms, 75 k-points, spin-polarised): 3.0 min (bands at 29 k-points) and 5.3 min (bands at 72 k-points) on 16 vCPUs (AMD EPYC).", "Together these used 11 vCPU-hours."]}}